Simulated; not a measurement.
{"formula": "Ag3PSe4", "space_group": "Pmn2_1", "property": "band gap", "method": {"name": "HSE06, without phonons or spin–orbit coupling, but for the values that name the coupling", "program": "dft", "known_error": "In our tests on 80 compounds of Cu or Ag, HSE06 missed the measured gap by 0.35 eV on average, and was usually too narrow."}, "notes": ["HSE06's band edges were sought on its k-mesh, at points where the ground state's bands lie at or near their edges, and where its own levels pointed to a narrower gap. So a place that symmetry doesn't fix is usually taken from those bands, and is only rough.", "Coordinates of k are in the reciprocal axes of the conventional cell."], "caution": "The crystal's structure or ground state is in some doubt; see the notes after the results.", "structure": {"cell": {"a": 7.957, "b": 7.346, "c": 6.675}, "sites": [["Ag", "2a", 0, 0.1626, 0], ["Ag", "4b", 0.2045, 0.2793, 0.3771], ["P", "2a", 0, 0.7986, 0.4069], ["Se", "2a", 0, 0.0644, 0.5688], ["Se", "2a", 0, 0.811, 0.0736], ["Se", "4b", 0.225, 0.6372, 0.5024]], "relaxed_in": "r²SCAN", "starting_structure": "a calculated one from the Materials Project"}, "values": {"band_gap_eV": 1.41, "gap_type": "indirect", "valence_top_at": "near k = (0, 0, 0.37)", "conduction_bottom_at": "Γ", "least_direct_gap_eV": 1.54, "least_direct_gap_at": "Γ", "band_gap_with_spin_orbit_eV": 1.4}, "ground_state": {"method": "r²SCAN", "program": "dft", "energy_above_hull_meV_per_atom": 2, "band_gap_eV": 0.84, "magnetic_order": "none"}, "notes_on_the_results": {"notes": ["The gap with spin–orbit coupling is HSE06's, less the 0.01 eV that the coupling takes from the gap in r²SCAN on this structure.", "The remaining notes are on the crystal's structure and ground state.", "The crystal's relaxation moved far from the starting structure."]}, "run_times": {"this_property": ["HSE06 single point with band energies (16 atoms, 54 k-points, bands at 1 k-point): 7.9 min on 16 vCPUs (AMD EPYC).", "r²SCAN+SOC single point with band energies (16 atoms, 48 k-points, with a search for the band edges): 19 min on 16 vCPUs (Intel Xeon).", "Together these used 7.1 vCPU-hours.", "Of these, the runs added for a study of the band edges with spin–orbit coupling used 5.0 vCPU-hours."]}}